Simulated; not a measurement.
{"formula": "Sr2LaAgTe4", "space_group": "P2/m", "property": "effective masses", "method": {"name": "r²SCAN+rVV10 without spin–orbit coupling or phonons, as the bare bands' conductivity masses, averaged over each edge's carriers at 300 K", "program": "The DFT code and BoltzTraP2 26.3.1", "known_error": "In our tests against HSE06 with spin–orbit coupling, r²SCAN's mean masses were 8% off for the electrons of 12 semiconductors and 13% off for the holes of nine, which were mostly too light."}, "notes": ["A carrier's mass is the harmonic mean over directions.", "The distance to the next band is the least at one k-point, among the states within 0.1 eV of the edge.", "Spin–orbit coupling on its heavy atoms can change the masses markedly.", "Coordinates of k are in the reciprocal axes of the conventional cell.", "The remaining notes are on the crystal's structure and ground state.", "r²SCAN+rVV10 puts Cu's and Ag's filled d levels too high, so such a compound's gap is typically 0.6 to 1.1 eV too narrow, and can close."], "structure": {"cell": {"a": 7.902, "b": 4.625, "c": 7.989, "beta": 109.94}, "sites": [["Ag", "1a", 0, 0, 0], ["Sr", "1f", 0, 0.5, 0.5], ["Sr", "1g", 0.5, 0, 0.5], ["La", "1e", 0.5, 0.5, 0], ["Te", "2m", 0.2514, 0, 0.7587], ["Te", "2n", 0.2382, 0.5, 0.2306]], "relaxed_in": "r²SCAN+rVV10", "starting_structure": "a calculated one from the Alexandria database"}, "values": {"electron_mass_mₑ": 0.45, "electron_masses_by_direction_mₑ": {"along b": 0.31, "along [101]": 0.31, "along [10−1]": 6.0}, "electron_density_of_states_mass_mₑ": 0.76, "effective_density_of_conduction_states_at_300_K_per_cm3": 1.7e+19, "conduction_bottom_at": "Γ", "distance_to_the_next_conduction_band_eV": 1.17, "hole_mass_mₑ": 0.59, "hole_masses_by_direction_mₑ": {"along b": 0.28, "along [101]": 0.73, "along [10−1]": 6.3}, "hole_density_of_states_mass_mₑ": 1.0, "effective_density_of_valence_states_at_300_K_per_cm3": 2.6e+19, "valence_top_at": "zone-boundary point k = (0.5, 0, 0)", "distance_to_the_next_valence_band_eV": 0.36}, "ground_state": {"method": "r²SCAN+rVV10", "program": "dft", "energy_above_hull_meV_per_atom": 107, "magnetic_order": "none"}, "run_times": {"this_property": ["r²SCAN+rVV10 single point with band energies, 5 runs (8 atoms, 80 k-points): from 10 s (bands at 64 k-points) to 15 s (bands at 320 k-points) on 16 vCPUs (AMD EPYC), summing to 62 s.", "r²SCAN+rVV10 single point with band energies (8 atoms, 80 k-points, bands at 34 k-points): 19 s on 4 vCPUs (AMD EPYC).", "BoltzTraP2, band interpolation and Boltzmann transport (8 atoms, 4 bands, 600 irreducible k-points): 24 s on 4 vCPUs (AMD EPYC).", "Together these used 19 vCPU-minutes."]}}